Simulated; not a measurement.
{"formula": "S", "space_group": "R-3", "property": "relaxed structure and ground state", "method": {"name": "BEEF-vdW", "program": "VASP 6.6.1", "in_general": "The crystal is relaxed with density functional theory in VASP, a plane-wave PAW code, using BEEF-vdW, a nonlocal van der Waals functional that was trained on molecules, solids and surfaces, with spin. DFT starts from a learned potential's guess (PET-MAD or PET-OMat) where that lies near the starting structure, and from the starting structure too where the guess goes far. A few collinear magnetic orders are tried wherever a moment survives, and the relaxation keeps the starting symmetry unless such an order lowers it. All this is at 0 K, for perfectly ordered crystals, without zero-point energy, spin–orbit coupling or a Hubbard U. VASP gives the energies, forces and stresses, and our own optimiser moves the atoms and the cell, with the stress corrected for the finite cutoff."}, "structure": {"cell": {"a": 11.42, "c": 4.742}, "sites": [["S", "18f", 0.0403, 0.1808, 0.094]], "relaxed_in": "BEEF-vdW", "starting_structure": "a measured one from the Crystallography Open Database", "before_relaxation": {"space_group": "R-3", "cell": {"a": 10.818, "c": 4.28}, "sites": [["S", "18f", 0.0428, 0.1882, 0.1055]]}}, "values": {"volume_Å3_per_atom": 29.76, "density_g_per_cm3": 1.79, "formation_energy_eV_per_atom": 0.056, "band_gap_eV": 2.29, "least_direct_gap_eV": 2.39, "magnetic_order": "none"}, "measured": ["Measured at an unlisted temperature: a = 10.818 Å and c = 4.280 Å (Donohue et al., Journal of the American Chemical Society, 1961; COD 9012311). The relaxed volume is 23.5% larger. In the measured cell, the relaxed fractional coordinates put every atom within 0.09 Å of its measured place."], "notes_on_the_results": {"notes": ["Relaxed S: space group R-3, 6 atoms in the primitive cell, 29.76 Å³ per atom, 1.79 g/cm³", "Neighbours: S has 2 S at 2.08 Å (103° apart).", "The strongest bonds, judged by their lengths, form separate S₆ groups, and the shortest contact between those is S–S at 3.83 Å.", "Formation energy: 0.056 eV per atom, from orthorhombic S₈ (space group Fddd).", "Magnetism: no moments survive from a start with parallel spins.", "Band gap (BEEF-vdW): 2.29 eV, indirect, from the zone-boundary point k = (0, 1, 0.5) to a point near k = (0.05, 0.51, 0.16). The least direct gap is 2.39 eV, at the zone-boundary point k = (0, 1, 0.5). Here k is in the reciprocal axes of the conventional cell."]}, "run_times": {"this_calculation": ["VASP, BEEF-vdW single point (6 atoms, 54 k-points, spin-polarised, light settings): 57 s on 16 vCPUs (AMD EPYC).", "The learned potential PET-OMat, finite-difference Hessian to precondition DFT's relaxation, 3 runs (6 atoms): 10 to 11 s each on 4 vCPUs (Intel Xeon), summing to 32 s.", "VASP, BEEF-vdW relaxation, 3 runs (6 atoms): from 55 s (32 k-points, 3 steps) to 4.4 min (54 k-points, 6 steps) on 16 vCPUs, summing to 7.2 min.", "VASP, BEEF-vdW single point with band energies, 4 runs (6 atoms, 56 k-points): from 21 s (bands at 4 k-points) to 70 s (bands at 131 k-points) on 16 vCPUs, summing to 2.5 min.", "Together these used 2.9 vCPU-hours."]}}